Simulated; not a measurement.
{"formula": "Ge", "space_group": "Fd-3m", "property": "a dopant's or impurity's charge states, levels and formation energy", "of": {"defect": "interstitial Ag"}, "series": ["Guests between the atoms in Ge (Fd-3m)", "Ag between the atoms in different crystals"], "results": {"r²SCAN": {"method": {"name": "r²SCAN supercell at one k-point, searched from several starting structures in PBEsol, corrected for its size, and set against HSE06's band edges, with the energies of the states that are stable or nearly so from a larger supercell of 128 atoms at four k-points", "program": "VASP 6.6.1 for the supercells and the alignment of the band edges, and our DFT code for the host's permittivities, gap in HSE06 and competing phases, with our own scripts for the search, the relaxations and the size correction", "known_error": "As it's run here, against 10 measured levels of interstitials (all in Si or Ge), this method was 0.08 eV off on average, or 7% of the gap (18% at worst), where guessing mid-gap is 27% off. Any that it didn't find in the gap (2) count as at its edge. That passed our mark. As it's run here, against 33 measured levels of 4d and 5d metals on a site (21 in Si or Ge), this method was 0.18 eV off on average, or 14% of the gap (35% at worst), and mostly too high, where guessing mid-gap is 26% off. Any that it didn't find in the gap (5) count as at its edge. That passed our mark. For impurities of all sorts it missed our pass mark in Ge, since it lacked over a fifth of the levels and it often mistook the change from one guest to another: 29 levels were 24% of the gap off on average, and mostly too high. The tests of the method as it's run here weren't blind: the calculation, and our rules for which values count, were refined after results on those cases had been seen, though nothing was fitted to them. Formation energies were checked only for 8 interstitial 3d metals in Si, and were 0.43 eV (16%) from measured ones on average, and mostly too low.", "formation_energies": "They are VASP's, all lowered by 0.03 eV, which is our DFT code's difference from it on single points at a charge of +1, each with its own elements. That is because VASP's PAW files here are lighter."}, "values": {"host_band_gap_in_HSE06_eV": 0.76, "stable_charges": [1, 0], "transition_levels": [{"charges": "+1/0", "rests_on": "a hydrogen-like model with r²SCAN's band mass", "above_valence_band_eV": 0.76, "below_conduction_band_eV": 0.0, "kind": "shallow donor"}], "formation_energy_with_fermi_level_at_valence_band_top_eV": {"+1": 2.07, "0": 2.82}, "formation_energy_with_fermi_level_in_mid_gap_eV": 2.45, "growth_for_these_energies": {"favours_the_defect": "most", "chemical_potentials_from_elements_at_0_K_eV": {"Ag": 0.0}, "in_equilibrium_with": ["elemental Ag"]}}, "bader_charges": {"method": "Bader's partition of r²SCAN's density in our DFT code, on VASP's structures and spins, in units of e. They are usually much smaller than formal charges.", "by_the_cell's_charge": {"+1": {"guest": 0.12, "nearest_neighbours": [{"element": "Ge", "count": 10, "mean_charge": -0.02, "in_the_perfect_crystal": 0.0}]}}}, "second_code": {"method": "Our DFT code repeated the stable states in r²SCAN as single points on VASP's structures and spins, with its own PAW files and its own energies of the elements. It then searched each for a lower electronic state, with the spin free and the atoms held. The structures, the band edges, any change in a larger supercell and any hydrogen-like estimate are taken from the first calculation, so those aren't checked.", "formation_energy_from_the_elements_in_mid_gap": {"VASP_eV": 2.48, "dft_eV": 2.44, "difference_as_percent": -1.2}, "search_by_charge": {"+1": "It found no state more than 0.05 eV lower."}}}, "HSE06": {"method": {"name": "HSE06 supercell at one k-point, with the atoms relaxed from where r²SCAN left them after a search in PBEsol, and corrected for its size, with r²SCAN's changes of energy in a larger supercell of 128 atoms at four k-points", "program": "Our DFT code, after the semilocal runs in VASP 6.6.1, with our own scripts for the search, the relaxations and the size correction", "known_error": "As it's run here, against 9 measured levels of interstitials (all in Si or Ge), this method was 0.13 eV off on average, or 12% of the gap (28% at worst), where guessing mid-gap is 26% off. Any that it didn't find in the gap (2) count as at its edge. That missed our pass mark, since it lacked over a fifth of the levels. It gave no value for 1 more. As it's run here, against 33 measured levels of 4d and 5d metals on a site (21 in Si or Ge), this method was 0.12 eV off on average, or 10% of the gap (32% at worst), and mostly too high, where guessing mid-gap is 26% off. Any that it didn't find in the gap (6) count as at its edge. That passed our mark. For impurities of all sorts it missed our pass mark in Ge, since it lacked over a fifth of the levels and it often mistook the change from one guest to another: 30 levels were 24% of the gap off on average, and mostly too high. The tests of the method as it's run here weren't blind: the calculation, and our rules for which values count, were refined after results on those cases had been seen, though nothing was fitted to them."}, "values": {"host_band_gap_eV": 0.76, "stable_charges": [1, 0], "transition_levels": [{"charges": "+1/0", "rests_on": "a hydrogen-like model with r²SCAN's band mass", "above_valence_band_eV": 0.76, "below_conduction_band_eV": 0.0, "kind": "shallow donor"}]}}, "DD-RSH-CAM": {"method": {"name": "DD-RSH-CAM supercell at one k-point, with the atoms relaxed from where r²SCAN left them after a search in PBEsol, and corrected for its size, with r²SCAN's changes of energy in a larger supercell of 128 atoms at four k-points", "program": "Our DFT code, after the semilocal runs in VASP 6.6.1, with our own scripts for the search, the relaxations and the size correction", "known_error": "As it's run here, against 9 measured levels of interstitials (all in Si or Ge), this method was 0.23 eV off on average, or 20% of the gap (54% at worst), and mostly too high, where guessing mid-gap is 26% off. Any that it didn't find in the gap (2) count as at its edge. That missed our pass mark, since it lacked over a fifth of the levels. It gave no value for 1 more. As it's run here, against 31 measured levels of 4d and 5d metals on a site (21 in Si or Ge), this method was 0.17 eV off on average, or 13% of the gap (32% at worst), and mostly too high, where guessing mid-gap is 25% off. Any that it didn't find in the gap (6) count as at its edge. That passed our mark. It gave no value for 2 more. For impurities of all sorts it missed our pass mark in Ge, since it lacked over a fifth of the levels and it often mistook the change from one guest to another: 30 levels were 23% of the gap off on average, and mostly too high. The tests of the method as it's run here weren't blind: the calculation, and our rules for which values count, were refined after results on those cases had been seen, though nothing was fitted to them."}, "values": {"host_band_gap_eV": 0.71, "stable_charges": [1, 0], "transition_levels": [{"charges": "+1/0", "rests_on": "a hydrogen-like model with r²SCAN's band mass", "above_valence_band_eV": 0.71, "below_conduction_band_eV": 0.0, "kind": "shallow donor"}]}}}, "agreement": "The functionals r²SCAN, HSE06 and DD-RSH-CAM agree that this defect can turn positive (a donor level), and that it is stable at a charge of +1 and 0. A level counts here however deep it is, and needn't dope the crystal. The one level that can be compared is (+1/0): r²SCAN, HSE06 and DD-RSH-CAM make it shallow by the same hydrogen-like model, and differ by under 1% of the gap. These results aren't independent: the hybrids start from r²SCAN's structures and spins, or from each other's, and try no other charge, and r²SCAN takes HSE06's band edges.", "formation_energy_from_the_elements_in_mid_gap": {"about": "The guest comes from its element at 0 K, and any atom that it replaces returns to its own, so no compound limits their chemical potentials. The Fermi level is in the middle of HSE06's gap, and each method has its own lowest charge there. The elements have r²SCAN's structures and magnetic orders in each method, but for weak moments and moves worth under 0.05 eV, and any change that r²SCAN found in a larger supercell is added in each. Unless it's noted otherwise, the r²SCAN and rev-vdW-DF2 values are VASP's, shifted by our DFT code's difference from it on single points in r²SCAN. The HSE06 value comes from the same code and supercells as its levels, with no dispersion forces. The rev-vdW-DF2 value comes from single points in VASP on r²SCAN's structures and spins, at each charge within 0.5 eV of the lowest in r²SCAN. HSE06's and rev-vdW-DF2's formation energies haven't been checked against measurements.", "r²SCAN": {"program": "VASP, shifted towards our DFT code", "charge": 1, "energy_eV": 2.44}, "HSE06": {"program": "our DFT code", "charge": 1, "energy_eV": 2.31, "by_charge_with_fermi_level_at_valence_band_top_eV": {"+1": 1.94}}, "rev-vdW-DF2": {"program": "VASP, shifted towards our DFT code", "charge": 1, "energy_eV": 2.33}, "agreement": {"on_the_sign": "they agree", "spread_eV": 0.13, "spread_as_percent_of_the_mean_size": 6}}, "explaining_quantities": {"about": "These are for the first supercell, and the charges that came out stable, except those whose energy is only an estimate. Each functional relaxes from the last one's structure, and stops once it's predicted to gain under 8 meV more (16 in r²SCAN, after its first step), so distances may be a few hundredths of an Å off its own minimum, or still the last one's. One k-point can split bonds that should be equal, by as much as 6% for a soft centre in a narrow gap, and so a splitting of that size doesn't show a real distortion. A guest's move off its site may be false too. Orbitals are Kohn–Sham ones at the supercell's one k-point, which misses the band edges, and count from that functional's own valence-band top with no correction for the cell's charge, so they aren't transition levels. The nearest atoms needn't all be bonded.", "host_band_edges_on_r²SCAN's_structure_with_the_mean_potentials_aligned": {"r²SCAN": {"valence_band_top_eV": 0.0, "conduction_band_bottom_eV": 0.39}, "HSE06": {"valence_band_top_eV": -0.14, "conduction_band_bottom_eV": 0.62}}, "host_static_permittivity_in_r²SCAN_principal_values": [17.6, 17.6, 17.6], "r²SCAN": {"moments_and_shares": "within VASP's atomic spheres", "by_charge": {"+1": {"nearest_atoms_Å": {"Ge": [2.58, 2.58, 2.59, 2.59, 2.85, 2.88, 2.88, 2.9, 2.9, 2.93]}, "largest_move_of_a_host_atom_Å": 0.15, "the_cell's_moment_μB": 0, "highest_filled_orbital": {"eV": -0.22, "percent_on_the_guest": 1}, "lowest_empty_orbital": {"eV": 0.87, "percent_on_the_guest": 12}}}}, "HSE06": {"moments_and_shares": "Hirshfeld's and Voronoi's, in our DFT code", "by_charge": {"+1": {"no_atom_moved_in_this_functional": true, "nearest_atoms_Å": {"Ge": [2.58, 2.58, 2.59, 2.59, 2.85, 2.88, 2.88, 2.9, 2.9, 2.93]}, "largest_move_of_a_host_atom_Å": 0.15, "the_cell's_moment_μB": 0, "highest_filled_orbital": {"eV": -0.29, "percent_on_the_guest": 1}, "lowest_empty_orbital": {"eV": 1.25, "percent_on_the_guest": 9}}}}, "DD-RSH-CAM": {"moments_and_shares": "Hirshfeld's and Voronoi's, in our DFT code", "by_charge": {"+1": {"nearest_atoms_Å": {"Ge": [2.6, 2.59, 2.6, 2.6, 2.84, 2.88, 2.88, 2.9, 2.9, 2.93]}, "largest_move_of_a_host_atom_Å": 0.16, "the_cell's_moment_μB": 0, "highest_filled_orbital": {"eV": -0.26, "percent_on_the_guest": 1}, "lowest_empty_orbital": {"eV": 1.13, "percent_on_the_guest": 8}}}}}, "structure": {"host": {"relaxed_in": "r²SCAN", "relaxed_by": "our DFT code", "origin_choice": 2, "cell": {"a": 5.676}, "sites": [["Ge", "8a", 0.125, 0.125, 0.125]], "starting_structure": "a measured one from the Crystallography Open Database"}, "defect_in_r²SCAN": {"supercell_vectors_Å": [[8.515, -8.515, 0.0], [8.515, 0.0, 8.515], [0.0, -8.515, 8.515]], "the_16_nearest_atoms_from_the_guest_by_charge_Å": {"+1": [["Ge", -1.47, 1.47, 1.53], ["Ge", -1.5, -1.52, -1.46], ["Ge", 1.52, 1.5, -1.46], ["Ge", 1.49, -1.48, 1.52], ["Ge", 0.01, -0.01, -2.85], ["Ge", 0.02, 2.88, 0.03], ["Ge", -2.88, -0.02, 0.03], ["Ge", 0.0, -2.9, 0.02], ["Ge", 2.9, 0.0, 0.02], ["Ge", 0.01, -0.01, 2.93], ["Ge", -1.42, 1.42, -4.23], ["Ge", 1.44, -1.44, -4.23], ["Ge", -1.42, 4.25, -1.39], ["Ge", -4.26, 1.42, -1.39], ["Ge", 1.44, -4.27, -1.39], ["Ge", 4.28, -1.44, -1.39]]}}}, "notes": {"on all the methods": ["Charges from +3 to −1 were calculated, in a supercell of 54 atoms whose images lie 12.0 Å apart. There, at one mean-value k-point, away from Γ, VASP relaxed twelve defect structures with PBEsol, and then, with r²SCAN, the best at each charge that the defect held. A relaxation stops, often at its first step in the second functional, once it is predicted to gain under 4 meV more in the first or 8 meV in the second (16 after its first step), and that gain is counted. One that runs out of steps may have up to 50 meV left. The size correction (after Kumagai and Oba) uses a static permittivity of 17.6. Across a direct gap of only 0.35 eV that permittivity may be too large, and so the correction too small. Of the structures in PBEsol, 4 began from random places, at a charge of +1. Where PBEsol left other forms near the best there, the lowest few were relaxed in r²SCAN too. That stage found no clearly lower state that is counted.", "Only its likeliest places and some random ones were calculated, so a lower one may have been missed.", "A guest that takes a host atom's site, and leaves that atom between the others, can count as this defect too, but the search often misses such forms. The values aren't compared with those of the two as separate defects, which may cost less.", "With so narrow a gap in r²SCAN the bands are far from parabolic, so the band mass is rough, and so is a shallow level's depth.", "Only the nearest neighbours are listed, so longer bonds may be left out.", "Every value leaves out spin–orbit coupling, which in r²SCAN narrows the host's gap by 0.09 eV (26%).", "The host was relaxed with its symmetry kept. On a coarser k-mesh that both codes took, VASP's gap with the supercell's PAW files differs from our DFT code's in HSE06 by −0.033 eV (−4.3%), and in DD-RSH-CAM by −0.028 eV (−4.0%).", "DD-RSH-CAM's share of exact exchange comes from the electronic permittivity in r²SCAN, and wasn't made self-consistent. Fitted to the screening in the random-phase approximation on r²SCAN's bands, its inverse range is 1.20 Å⁻¹.", "On r²SCAN's lattice Ge's conduction-band bottom lies at Γ in r²SCAN, and in HSE06 the valleys at Γ and L are level to within 0.01 eV. A shallow donor's estimate takes the mass at Γ, which is much lighter, so it is too shallow.", "The search can still miss a lower structure. In 91 settled defects of a random sample, twelve further random starting structures at each charge that they held lowered the least energy at some Fermi level by over 0.1 eV in 11, in r²SCAN's first supercell. The median of those falls was 0.4 eV (17% of the gap), and the largest 1.9 eV. Counting unstable charges too, 27 of 424 states fell by over 0.1 eV. This record's values include no such further random structures.", "To scale any error here, 0.1 eV is 13% of this crystal's gap in HSE06. The tests and other runs of ours that the methods' notes cite mostly used earlier builds of the programs."], "on r²SCAN": ["Aligned by the mean electrostatic potential, HSE06's valence-band top lies 0.14 eV below r²SCAN's, and its conduction-band bottom 0.23 eV above r²SCAN's, whose gap is 0.39 eV with the supercell's settings. Unless it is said below, a deep level stays put while those edges move, so its depth changes by that edge's shift.", "With r²SCAN, VASP also relaxed the states that are stable or nearly so in a larger supercell, of 128 atoms whose images lie 16.1 Å apart, and corrected them likewise. That changed their energies by −0.01 eV at +1. In that cell they and the perfect crystal were last relaxed with four k-points in place of one, which by itself changed their energies by up to 0.01 eV. The results include those changes, while the structures are the first cell's. Any other charge takes the change of the nearest one that was repeated. Counting from the valence-band top, the first cell alone gave (+1/0) shallow, under 0.01 eV from the conduction-band bottom by a hydrogen-like model.", "The level (+1/0) is shallow: no deeper state of its electron was found by a search that began in PBEsol, and a hydrogen-like model with a calculated band mass of 0.047 free-electron masses binds it by under 0.01 eV.", "At a charge of +1, it has 10 Ge at 2.58 to 2.93 Å.", "Where Ag has a partly filled d or f shell, its levels are less sure, since r²SCAN misplaces such a shell.", "The chemical potentials rest on energies at 0 K in r²SCAN, by our DFT code, of the elements, the host and any competing phases, each relaxed within its symmetry and searched for lower magnetic states in small cells. Those phases were picked from lists of known and predicted crystals by earlier calculations and learned potentials' estimates, so one may have been missed. Unmeasured cells that seem to be only the host with a little of the guest weren't counted."], "on HSE06": ["Our DFT code then relaxed the perfect cell and two of the defect's structures in HSE06, on the same lattice. The perfect cell's atoms hardly moved. The valence-band top is the perfect cell's highest level, moved by HSE06's step from its k-point to the true top, and the gap of 0.8 eV is HSE06's by our DFT code.", "At each structure's end our DFT code searched for a lower electronic state, with the net spin free. The atoms were held in that search, so it can miss a state that is lower only once they have moved. For the states that count it found none more than 0.03 eV lower.", "With r²SCAN, VASP also relaxed the states that are stable or nearly so in a larger supercell, of 128 atoms whose images lie 16.1 Å apart, and corrected them likewise. That changed their energies by −0.01 eV at +1. In that cell they and the perfect crystal were last relaxed with four k-points in place of one, which by itself changed their energies by up to 0.01 eV. HSE06 wasn't run in that cell, and its energies at those charges are given the same changes. Any other charge takes the change of the nearest one that was repeated.", "As the Fermi level rises through the gap, the defect's charge goes from +1 to 0. (+1/0) is shallow: no deeper state of its electron was found, and a hydrogen-like model with a calculated band mass of 0.047 free-electron masses binds it by under 0.01 eV. No negative state was found to be stable in the gap.", "Counting from the valence-band top, the study from r²SCAN's energies, in the same gap, has (+1/0) shallow, under 0.01 eV from the conduction-band bottom by a hydrogen-like model.", "At a charge of +1, it has 10 Ge at 2.58 to 2.93 Å.", "The defect's own relaxation in HSE06 gained 0.00 eV at +1 and 0.01 eV at 0.", "Where Ag has a partly filled d or f shell, its levels are less sure, since its starting structures and spins come from semilocal functionals, and a hybrid too can misplace such a shell.", "A shallow level's depth isn't the hybrid's own, since the model takes the mass and permittivity that the study in r²SCAN used."], "on DD-RSH-CAM": ["Our DFT code then relaxed the perfect cell and two of the defect's structures in DD-RSH-CAM, on the same lattice. The perfect cell's atoms hardly moved. The valence-band top is the perfect cell's highest level, moved by DD-RSH-CAM's step from its k-point to the true top, and the gap of 0.7 eV is DD-RSH-CAM's by our DFT code. DD-RSH-CAM's share of exact exchange falls from 100% at short range to 6% at long range, which is the inverse of the crystal's electronic permittivity, and is half way between at 0.4 Å.", "At each structure's end our DFT code searched for a lower electronic state, with the net spin free. The atoms were held in that search, so it can miss a state that is lower only once they have moved. For the states that count it found none more than 0.03 eV lower.", "With r²SCAN, VASP also relaxed the states that are stable or nearly so in a larger supercell, of 128 atoms whose images lie 16.1 Å apart, and corrected them likewise. That changed their energies by −0.01 eV at +1. In that cell they and the perfect crystal were last relaxed with four k-points in place of one, which by itself changed their energies by up to 0.01 eV. DD-RSH-CAM wasn't run in that cell, and its energies at those charges are given the same changes. Any other charge takes the change of the nearest one that was repeated.", "As the Fermi level rises through the gap, the defect's charge goes from +1 to 0. (+1/0) is shallow: no deeper state of its electron was found, and a hydrogen-like model with a calculated band mass of 0.047 free-electron masses binds it by under 0.01 eV. No negative state was found to be stable in the gap.", "Counting from the valence-band top, the study from r²SCAN's energies, in HSE06's gap of 0.8 eV, has (+1/0) shallow, under 0.01 eV from the conduction-band bottom by a hydrogen-like model.", "At a charge of +1, it has 10 Ge at 2.59 to 2.93 Å.", "The defect's own relaxation in DD-RSH-CAM gained 0.01 eV at +1 and 0.00 eV at 0.", "Where Ag has a partly filled d or f shell, its levels are less sure, since its starting structures and spins come from semilocal functionals, and a hybrid too can misplace such a shell.", "A shallow level's depth isn't the hybrid's own, since the model takes the mass and permittivity that the study in r²SCAN used."]}, "run_times": ["HSE06 single point, with a search for lower states, in our DFT code (54 atoms): 157 s on 8 vCPUs (AMD EPYC).", "HSE06 relaxation, with a search for lower states, in our DFT code (54 atoms): 9 s on one H200.", "HSE06 band edges of the host in our DFT code (2 atoms): 3 s on 16 vCPUs (AMD EPYC).", "HSE06 relaxation, with a search for lower states, in our DFT code, 2 runs (55 atoms): 451 to 902 s each on 8 vCPUs (Intel Xeon).", "DD-RSH-CAM single point, with a search for lower states, in our DFT code (54 atoms): 198 s on 8 vCPUs (AMD EPYC).", "DD-RSH-CAM relaxation, with a search for lower states, in our DFT code (54 atoms): 18 s on one H200.", "DD-RSH-CAM band edges of the host in our DFT code (2 atoms): 4 s on 16 vCPUs (AMD EPYC).", "DD-RSH-CAM relaxation, with a search for lower states, in our DFT code, 2 runs (55 atoms): 598 to 605 s each on 8 vCPUs (Intel Xeon).", "HSE06 single point of a reference in our DFT code (1 atoms): 9 s on 8 vCPUs (AMD EPYC).", "r²SCAN single point, with a search for lower states, in our DFT code, 2 runs (54 to 55 atoms): 49 to 59 s each on 8 vCPUs (AMD EPYC).", "r²SCAN single point of a reference in our DFT code (1 atoms): 5 s on 8 vCPUs (AMD EPYC)."]}